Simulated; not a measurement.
{"material": "amorphous Ga₂O₃", "defect": "Ca in place of Ga", "method": "These results are calculated by density functional theory, in the hybrid HSE06 unless a key names another functional. The film is modelled by 6 periodic cells, with no surface, which were chosen from 8 for a low energy and a wide gap. First the learned potential PET-MAD-S 1.6 quenched them from the melt at about 50 K/ps, with springs to keep hot anions from pairing. r²SCAN then aged each by keeping whichever of over 100 local disturbances lowered it, and r²SCAN+rVV10 relaxed it to zero stress. Plain r²SCAN then relaxed its atoms once more. Each site is a random Ga atom of a cell. The film only relaxes about the defect, and isn't melted or annealed with it, so an impurity that was there during growth may be bonded otherwise. Our plane-wave PAW DFT code relaxed each charge at fixed volume and spin, first in r²SCAN (500 eV) from distorted starts and from the neighbouring charges' structures, and then in HSE06 (450 eV) from the best of those, at the k-point (¼, ¼, ¼), with Γ too for the band edges. Spin–orbit coupling and zero-point motion are left out. Charged cells have Kumagai and Oba's correction, and vertical levels that of Gake et al., both in our own code, with the film's dielectric constants from perturbation theory in r²SCAN, at Γ in one to three of its cells.", "known_error": "In our tests, mostly on vacancies, H and main-group guests in oxides and nitrides, a site's thermodynamic level in HSE06 moved by 0.05 eV in VASP at the same structures (root mean square), by 0.2 in a cell four times as large, and by 0.2 with 60% more starts, which moved a mean of six sites by 0.1. Most hardly moved, and a few by 1 eV or more. Those starts moved HSE06's vertical levels by 0.4 eV, and formation energies in both HSE06 and r²SCAN by 0.2, apart from two sites in Si₃N₄. Where we compared them, HSE06's gaps of such cells lay from about 1.5 eV under measured ones (SiO₂ and AlN) to about 1 over (Nb₂O₅), so whether a level near an edge is in a real film's gap isn't settled.", "check_against_measurements": "In HSE06, eleven vertical levels in amorphous oxides were 0.9 eV from measured absorption, photoemission and detrapping energies (root mean square), which misses our bar of 0.6, though an absorption also has the attraction that these leave out. The error in a change was 1.2 eV, against 2.1 for predicting none. HSE06's thermodynamic levels in two silicate glasses failed against redox potentials in melts: under 80% of pairs were in order, and changes were worse than predicting none. A melt compensates each charge and these cells don't, and the errors follow the defect's charge, by about 1 eV for each unit.", "definitions": "A level is the Fermi level at which two relaxed charges are equal in energy, whatever barrier lies between them. A vertical level keeps the atoms of its first charge, and has no attraction between electron and hole. Each method's edges are its own highest filled and lowest empty levels of the same cell with nothing added. They can be tail states, and they and the film's own traps can lie on the miscoordinated atoms that a fast quench leaves. U is the level at which a charge gains an electron less that at which it loses one. It is given only at sites where every carrier is on or beside the defect, and the spin on the Ca changes in both steps with no bond between anions made or broken, so its mean needn't be the difference of the mean levels. A carrier counts as spread if under about half of it lies in a sphere of 15 atoms' volume. So small a cell can't hold a shallow, hydrogen-like state. A state with no unpaired electron is spin-restricted. Each method has its own state of each charge, which is the lowest that it found, except that one with a spread carrier has to be 0.7 eV lower to count, and one with a carrier trapped elsewhere 0.5 eV. Charges that weren't tried can be lower, as the film itself can trap further carriers. A bond is any contact within 0.45 Å of the covalent radii's sum that no third atom bridges at over 80°. Formation energies have the Fermi level at the method's own valence edge, and exchange atoms with fcc Ca and α-Ga. They leave out what the glass itself gained, where undoing the defect shows a gain. If the Ca held all the change, its formal valence would be the charge plus 3. An atom's spin or share is that in its Voronoi cell.", "charges_tried": ["0", "−1"], "site": "2 of 6", "place_angstrom": [10.03, 5.46, 1.34], "bonds_of_the_Ga_that_was_there_in_r2scan": "O at 1.83, O at 1.83, O at 1.83, O at 1.88 Å", "the_host_cells_atoms_by_number_of_bonds_in_r2scan": {"Ga": {"4": 19, "5": 19, "6": 4}, "O": {"2": 2, "3": 53, "4": 8}}, "structure_before_relaxing_made_from_the_r2scan_host": {"lattice_angstrom": [[10.772, 0.074, 0.26], [0.074, 10.744, 0.221], [0.26, 0.223, 10.659]], "positions_angstrom": {"Ga1": [8.66, 9.15, 8.93], "Ga2": [5.09, 0.14, 0.2], "Ga3": [2.61, 4.61, 4.23], "Ga4": [6.27, 3.37, 10.54], "Ga5": [1.39, 2.46, 10.1], "Ga6": [2.58, 6.67, 6.36], "Ga7": [7.23, 2.0, 4.93], "Ga8": [5.84, 1.56, 8.2], "Ga9": [8.7, 2.37, 1.81], "Ga10": [0.92, 3.1, 2.36], "Ga11": [4.63, 1.23, 5.63], "Ga12": [4.9, 5.85, 9.79], "Ga13": [5.24, 5.26, 2.27], "Ga14": [0.95, 8.96, 5.02], "Ga15": [7.4, 4.46, 7.57], "Ga16": [3.65, 9.39, 5.98], "Ga17": [5.76, 6.94, 7.0], "Ga18": [5.61, 9.08, 8.8], "Ga19": [10.11, 10.98, 7.26], "Ga20": [9.74, 5.95, 9.29], "Ga21": [10.93, 10.79, 10.36], "Ga22": [0.41, 8.39, 1.91], "Ga23": [4.31, 2.28, 2.69], "Ga24": [1.49, 1.57, 4.85], "Ga25": [3.27, 7.55, 3.47], "Ga26": [2.95, 7.79, 0.25], "Ga27": [2.09, 5.26, 9.38], "Ga28": [6.81, 7.63, 3.38], "Ga29": [5.12, 10.07, 3.13], "Ga30": [4.14, 4.08, 7.22], "Ga31": [7.16, 9.95, 5.97], "Ga32": [2.99, 10.2, 9.19], "Ga33": [10.86, 6.23, 4.3], "Ga34": [8.72, 1.88, 9.46], "Ga35": [8.7, 7.21, 5.88], "Ga36": [10.79, 3.38, 7.6], "Ga37": [7.86, 4.56, 4.27], "Ga38": [0.92, 8.17, 8.23], "Ga39": [8.25, 9.91, 1.34], "Ga40": [9.87, 0.3, 3.76], "Ga41": [7.17, 7.0, 0.48], "O42": [4.91, 7.31, 8.68], "O43": [9.12, 5.75, 4.71], "O44": [6.49, 4.9, 9.56], "O45": [9.9, 7.72, 8.8], "O46": [0.0, 9.32, 3.41], "O47": [5.4, 2.18, 4.23], "O48": [10.19, 9.26, 0.9], "O49": [7.25, 8.33, 9.73], "O50": [1.88, 8.6, 6.65], "O51": [7.67, 6.41, 7.15], "O52": [7.63, 8.35, 4.84], "O53": [10.49, 6.78, 2.52], "O54": [9.76, 1.83, 7.86], "O55": [1.87, 6.68, 4.57], "O56": [4.22, 7.48, 5.95], "O57": [7.63, 2.39, 0.34], "O58": [6.4, 0.94, 6.41], "O59": [3.78, 5.7, 3.22], "O60": [2.92, 0.62, 5.48], "O61": [0.81, 2.96, 5.79], "O62": [2.79, 2.83, 3.59], "O63": [4.08, 10.0, 7.77], "O64": [4.41, 2.29, 7.21], "O65": [3.24, 6.23, 10.67], "O66": [2.99, 4.82, 6.01], "O67": [8.68, 9.83, 7.24], "O68": [0.93, 4.59, 3.46], "O69": [6.25, 10.74, 9.34], "O70": [5.49, 6.38, 0.83], "O71": [2.75, 9.14, 4.31], "O72": [7.65, 3.6, 5.84], "O73": [6.44, 10.37, 1.71], "O74": [6.34, 8.75, 7.12], "O75": [7.81, 8.09, 1.88], "O76": [0.24, 10.02, 8.37], "O77": [5.3, 10.18, 4.97], "O78": [8.8, 10.69, 10.13], "O79": [8.27, 0.46, 4.75], "O80": [1.9, 0.68, 9.81], "O81": [10.39, 1.86, 10.51], "O82": [0.31, 10.75, 5.48], "O83": [5.05, 8.21, 3.03], "O84": [5.1, 2.04, 10.06], "O85": [1.62, 6.39, 7.92], "O86": [5.66, 5.04, 6.9], "O87": [9.98, 3.72, 1.88], "O88": [4.32, 9.54, 10.5], "O89": [10.46, 7.62, 5.7], "O90": [0.43, 1.56, 3.26], "O91": [6.69, 5.75, 3.37], "O92": [9.4, 4.57, 8.15], "O93": [3.77, 4.57, 8.93], "O94": [4.09, 0.6, 1.95], "O95": [7.28, 2.7, 8.48], "O96": [0.46, 5.71, 10.17], "O97": [2.0, 8.68, 9.66], "O98": [8.96, 0.56, 2.13], "O99": [8.76, 5.98, 10.94], "O100": [7.85, 2.97, 3.35], "O101": [5.19, 3.55, 1.62], "O102": [2.24, 8.05, 1.91], "O103": [1.3, 3.58, 8.66], "O104": [1.89, 3.05, 0.83], "Ca105": [10.03, 5.46, 1.34]}}, "gap_in_hse06_ev": 3.72, "gap_in_r2scan_ev": 2.51, "levels": [{"charges": "0/−1", "above_valence_edge_in_hse06_ev": 1.1, "below_conduction_edge_in_hse06_ev": 2.62, "above_valence_edge_in_r2scan_ev": 0.42, "notes_on_hse06": ["Here a carrier lies mainly on the film's atoms beyond the defect's first neighbours at charge 0, in a trap that the film has anyway or that the defect made."]}], "states_in_hse06": [{"charge": "0", "unpaired_electrons": 1, "carriers": "some trapped elsewhere in the film", "lowest_of_the_charges_tried_at_fermi_levels": "below 1.10 eV", "formation_energy_in_r2scan_ev": 0.22, "bonds_of_the_added_Ca": "O at 2.11, O at 2.16, O at 2.19, O at 2.26, O at 2.86 Å", "atoms_with_most_spin": [{"atom": "O44", "spin": 0.77, "from_the_added_atom_angstrom": 4.5, "bonds": "Ga at 1.87, Ga at 1.93 Å"}, {"atom": "O99", "spin": 0.12, "from_the_added_atom_angstrom": 2.3, "bonds": "Ga at 1.81, Ga at 1.86, Ca at 2.26 Å"}], "other_minima": [{"uncorrected_energy_over_this_in_hse06_ev": 0.2, "unpaired_electrons": 1}, {"uncorrected_energy_over_this_in_hse06_ev": 0.61, "unpaired_electrons": 1, "carriers": "on or beside the defect"}], "unpaired_electrons_tried_in_either_method": [1], "starts": {"HSE06": 3, "r²SCAN": 9}, "largest_force_ev_per_angstrom": 0.039, "relaxed_positions_of_atoms_that_moved_over_0.15_angstrom": {"Ga4": [6.19, 3.27, 10.7], "Ga12": [4.71, 5.9, 9.83], "Ga15": [7.53, 4.41, 7.38], "Ga22": [0.56, 8.58, 1.98], "Ga27": [1.93, 5.3, 9.41], "Ga35": [8.72, 7.23, 5.7], "Ga41": [7.02, 7.04, 0.33], "O43": [9.1, 5.84, 4.41], "O44": [6.32, 4.84, 9.69], "O46": [0.07, 9.45, 3.48], "O51": [7.66, 6.35, 6.89], "O53": [10.87, 6.99, 2.63], "O65": [3.09, 6.32, 10.67], "O75": [7.86, 7.94, 1.77], "O86": [5.7, 4.97, 7.18], "O87": [9.92, 3.57, 1.89], "O92": [9.4, 4.61, 7.99], "O96": [0.31, 5.72, 10.14], "O99": [8.34, 5.86, 10.56], "O102": [2.41, 8.3, 1.9], "Ca105": [9.61, 5.69, 1.56]}}, {"charge": "−1", "unpaired_electrons": 0, "lowest_of_the_charges_tried_at_fermi_levels": "above 1.10 eV", "formation_energy_in_r2scan_ev": 0.64, "correction_included_in_hse06_ev": 0.14, "bonds_of_the_added_Ca": "O at 2.10, O at 2.14, O at 2.16, O at 2.19, O at 2.84 Å", "unpaired_electrons_tried_in_either_method": [0], "starts": {"HSE06": 1, "r²SCAN": 7}, "largest_force_ev_per_angstrom": 0.01, "relaxed_positions_of_atoms_that_moved_over_0.15_angstrom": {"Ga22": [0.54, 8.57, 2.0], "O46": [0.14, 9.51, 3.48], "O53": [10.62, 7.09, 2.76], "O87": [10.01, 3.39, 1.81], "O99": [8.55, 5.92, 10.74], "O102": [2.36, 8.17, 1.89], "O104": [1.94, 2.9, 0.89], "Ca105": [9.87, 5.51, 1.59]}}]}